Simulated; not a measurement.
{"formula": "Sb2Se3", "space_group": "Pnma", "property": "band gap", "method": {"name": "HSE06, without phonons or spin–orbit coupling, but for the values that name the coupling", "program": "dft", "known_error": "In our tests on 27 semiconductors to which it gave under 1 eV, HSE06 missed the measured gap by 0.2 eV on average."}, "notes": ["The change that spin–orbit coupling makes to the gap is from HSE06 made self-consistent with it.", "In our tests on 16 gaps under 4 eV, HSE06 with the coupling was 0.2 eV narrower than measured on average, and it can be 1 eV narrower in an ionic crystal.", "The remaining notes are on the crystal's structure and ground state.", "A crystal with this formula and space group has been made, but this one began from another, predicted structure, and needn't have the same arrangement of atoms."], "caution": "The crystal's structure or ground state is in some doubt; see the notes after the results.", "structure": {"cell": {"a": 12.557, "b": 3.818, "c": 12.446}, "sites": [["Sb", "4c", 0.034, 0.25, 0.2383], ["Sb", "4c", 0.2453, 0.25, 0.442], ["Se", "4c", -0.015, 0.25, 0.6163], ["Se", "4c", 0.1109, 0.25, 0.961], ["Se", "4c", 0.2404, 0.25, 0.2336]], "relaxed_in": "r²SCAN+rVV10", "starting_structure": "a calculated one from the Materials Project"}, "values": {"band_gap_eV": 0.89, "gap_type": "direct", "valence_top_at": "Γ", "conduction_bottom_at": "Γ", "least_direct_gap_eV": 0.89, "band_gap_with_spin_orbit_eV": 0.82, "least_direct_gap_with_spin_orbit_eV": 0.82}, "measured": ["Measured: band gap 1.2 eV (300 K).", "Measured: band gap 1.2 eV (orthorhombic).", "Measured: band gap 1.16 eV (indirect, optical absorption threshold).", "Measured: smallest direct gap 1.22 eV.", "Measured: smallest direct gap 1.17 eV (orthorhombic, 298 K)."], "ground_state": {"method": "r²SCAN+rVV10", "program": "dft", "energy_above_hull_meV_per_atom": 67, "band_gap_eV": 0.61, "band_gap_with_spin_orbit_eV": 0.54, "magnetic_order": "none"}, "notes_on_the_results": {"notes": ["The remaining notes are on the crystal's structure and ground state.", "The crystal's relaxation moved far from the starting structure.", "The crystal lies 67 meV per atom above another structure of this formula, a measured one (COD 1537807) in space group Pnma too but with its atoms arranged differently."]}, "run_times": {"this_property": ["HSE06 single point with band energies (20 atoms, 32 k-points, bands at 1 k-point): 38 s on 32 vCPUs (AMD EPYC).", "HSE06 single point (20 atoms, 6 k-points): 12 s on 16 vCPUs (AMD EPYC).", "HSE06+SOC single point (20 atoms, 6 k-points): 45 s on 32 vCPUs (AMD EPYC).", "Together these used 47 vCPU-minutes."]}}